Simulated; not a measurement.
{"formula": "Li2ZrO3", "space_group": "C2/c", "property": "relaxed structure and ground state", "method": {"name": "MS2", "program": "VASP 6.6.1", "in_general": "The crystal is relaxed with density functional theory in VASP, a plane-wave PAW code, using MS2, a meta-GGA functional, with spin. DFT starts from a learned potential's guess (PET-MAD or PET-OMat) where that lies near the starting structure, and from the starting structure too where the guess goes far. A few collinear magnetic orders are tried wherever a moment survives, and the relaxation keeps the starting symmetry unless such an order lowers it. All this is at 0 K, for perfectly ordered crystals, without zero-point energy, spin–orbit coupling, a Hubbard U or long-range dispersion forces. VASP gives the energies, forces and stresses, and our own optimiser moves the atoms and the cell, with the stress corrected for the finite cutoff. In our tests, runs on one structure settled in states up to 0.17 eV per atom apart, and volumes were up to 8% too small."}, "values": {"volume_Å3_per_atom": 10.02, "density_g_per_cm3": 4.23, "formation_energy_eV_per_atom": -2.814, "band_gap_eV": 4.23, "least_direct_gap_eV": 4.25, "magnetic_order": "none"}, "structure": {"cell": {"a": 5.341, "b": 9.018, "c": 5.376, "beta": 111.78}, "sites": [["Li", "4e", 0, 0.2419, 0.25], ["Li", "4e", 0, 0.9249, 0.25], ["Zr", "4e", 0, 0.5913, 0.25], ["O", "4c", 0.25, 0.25, 0], ["O", "8f", 0.2323, 0.424, 0.5117]], "relaxed_in": "MS2", "starting_structure": "a calculated one from the Materials Project", "before_relaxation": {"space_group": "C2/c", "cell": {"a": 5.349, "b": 9.029, "c": 5.385, "beta": 111.78}, "sites": [["Li", "4e", 0, 0.2403, 0.25], ["Li", "4e", 0, 0.9242, 0.25], ["Zr", "4e", 0, 0.5913, 0.25], ["O", "4c", 0.25, 0.25, 0], ["O", "8f", 0.2321, 0.4241, 0.5117]]}}, "notes_on_the_results": {"notes": ["Relaxed Li₂ZrO₃: space group C2/c, 12 atoms in the primitive cell, 10.02 Å³ per atom, 4.23 g/cm³", "Neighbours: Li1 has 6 O (2 at 2.14 and 4 at 2.22 Å) [LiO₆ octahedron, angles 84 to 95°]. Li2 has 6 O (2 at 2.05, 2 at 2.18 and 2 at 2.35 Å) [LiO₆ octahedron, uneven bonds, angles 86 to 96°]. Zr has 6 O (2 at 2.07, 2 at 2.09 and 2 at 2.12 Å) [ZrO₆ octahedron, angles 83 to 93°]. O1 has 2 Zr at 2.07 Å and 4 Li (2 at 2.18 and 2 at 2.22 Å). O2 has 4 Li at 2.05 to 2.35 Å and 2 Zr at 2.09 and 2.12 Å. The shortest Li–Li distance is 2.86 Å, Li–Zr 3.00 Å and Zr–Zr 3.15 Å.", "Formation energy: −2.814 eV per atom, from bcc Li (space group Im-3m), hcp Zr (space group P6_3/mmc) and O₂ molecules.", "Magnetism: no moments survive from a start with parallel spins.", "Band gap (MS2): 4.23 eV, indirect, from Γ to the zone-boundary point k = (0, 1, 0). The least direct gap is 4.25 eV, at the zone-boundary point k = (0, 1, 0). Here k is in the reciprocal axes of the conventional cell."]}, "run_times": {"this_calculation": ["VASP, MS2 single point, 2 runs (12 atoms): 5.1 min (180 k-points) and 6.7 min (36 k-points, spin-polarised, light settings) on 4 vCPUs (AMD EPYC).", "The learned potential PET-OMat, finite-difference Hessian to precondition DFT's relaxation (12 atoms): 10 s on 4 vCPUs (Intel Xeon).", "VASP, MS2 relaxation (12 atoms, 36 k-points, 3 steps): 2.1 min on 16 vCPUs (AMD EPYC).", "VASP, MS2 single point with band energies (12 atoms, 84 k-points, bands at 160 k-points): 4.3 min on 16 vCPUs (Intel Xeon).", "Together these used 2.5 vCPU-hours."]}}